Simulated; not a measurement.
{"formula": "NbNi4In", "space_group": "Cmcm", "property": "electric field gradients and quadrupole couplings", "method": {"name": "r²SCAN", "program": "our DFT code", "known_error": "In our tests on 74 crystals, 83 quadrupole couplings of various elements lay typically 10% from the measured ones, and within 25% four times in five, though small ones can be far off."}, "notes": ["The gradients are for atoms at rest. Vzz is the tensor's principal value of largest size. A coupling is the size of eQVzz/h, for the isotope's tabulated quadrupole moment Q (Stone, IAEA, INDC(NDS)-0833, 2021). A site's number counts its element's sites in the structure's order.", "Spin–orbit coupling is left out, which can move the gradients at and beside In. In our tests it moved some heavy elements' by next to nothing, and Bi's in Bi₂Se₃ by over half."], "caution": "Some of these results are doubtful; see the notes after them.", "structure": {"cell": {"a": 3.653, "b": 17.586, "c": 5.083}, "sites": [["Nb", "4c", 0, 0.4219, 0.25], ["Ni", "4a", 0, 0, 0], ["Ni", "4c", 0, 0.5685, 0.25], ["Ni", "8f", 0, 0.1405, 0.0093], ["In", "4c", 0, 0.7302, 0.25]], "relaxed_in": "r²SCAN", "starting_structure": "a calculated one from the Alexandria database"}, "values": {"sites": {"Nb": {"Vzz_1e21_V_per_m2": -5.89, "asymmetry": 0.86, "isotope": "93Nb", "quadrupole_coupling_size_MHz": 45.5, "highest_NQR_line_MHz": 7.11}, "Ni1": {"Vzz_1e21_V_per_m2": -3.71, "asymmetry": 0.37, "isotope": "61Ni", "quadrupole_coupling_size_MHz": 14.5, "highest_NQR_line_MHz": 7.42}, "Ni2": {"Vzz_1e21_V_per_m2": 3.06, "asymmetry": 0.9, "isotope": "61Ni", "quadrupole_coupling_size_MHz": 12.0, "highest_NQR_line_MHz": 6.75}, "Ni3": {"Vzz_1e21_V_per_m2": -3.55, "asymmetry": 0.75, "isotope": "61Ni", "quadrupole_coupling_size_MHz": 13.9, "highest_NQR_line_MHz": 7.56}, "In": {"Vzz_1e21_V_per_m2": -15.5, "asymmetry": 0.14, "Vzz_axis": "along b (towards a neighbouring Ni)", "isotope": "115In", "quadrupole_coupling_size_MHz": 289, "highest_NQR_line_MHz": 48.0}}}, "ground_state": {"method": "r²SCAN", "program": "our DFT code", "energy_above_hull_meV_per_atom": 56, "magnetic_order": "none"}, "notes_on_the_results": {"notes": ["By Löwdin's projections, In's p orbital along the axis of Vzz holds 0.97 electrons, and the two across it 0.69 each on average. These counts move charge from anions to cations, so they compare only between sites with like neighbours, and to about 0.03 electron. In our tests such counts followed large changes of a gradient, but not always those of about 10%.", "The gradient at Ni1, Ni2 and Ni3 is less sure than the known error says. In our repeats of gradients over 0.3 × 10²¹ V/m² that passed our other checks, our DFT code's and VASP's sizes differed by over a quarter at 17 of 48 sites of Ni and 12 of 44 of Ir, against 4% of all others.", "At Nb, Ni1, Ni2 and Ni3, a coarser mesh of k-points may change the gradient by up to a quarter, or by 0.04 × 10²¹ V/m² where it is small.", "Where the asymmetry is near 1, Vzz's sign and axis say little."]}, "run_times": {"this_property": ["Our DFT code, r²SCAN single point with electric field gradients, 2 runs (12 atoms): 18 s (560 k-points) and 29 s (1,188 k-points) on 16 vCPUs (AMD EPYC).", "Our DFT code, r²SCAN single point (12 atoms, 560 k-points): 19 s on 16 vCPUs (AMD EPYC).", "Together these used 18 vCPU-minutes."]}}